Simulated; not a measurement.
{"formula": "ZrTaRu2", "space_group": "P4/mmm", "property": "electric field gradients and quadrupole couplings", "method": {"name": "r²SCAN", "program": "dft", "known_error": "In our tests on 74 crystals, none a known magnet or with a U, 83 quadrupole couplings lay typically 10% from the measured ones, but small ones can be far off, and in four salts with nearly degenerate d orbitals Fe's Mössbauer splittings were mostly 1.6 to 3 times too large."}, "notes": ["The gradients are for atoms at rest. Vzz is the tensor's principal value of largest size. A coupling is the size of eQVzz/h, for the isotope's tabulated quadrupole moment Q (Stone, IAEA, INDC(NDS)-0833, 2021).", "Spin–orbit coupling is left out, which can move the gradients at and beside Ta. In our tests it moved some heavy elements' by next to nothing, and Bi's in Bi₂Se₃ by over half.", "The gradients are those of the magnetic state, whose order, uneven filling of the orbitals or slight distortion can give a site a gradient or an asymmetry that the structure's symmetry forbids. Where it makes a site's atoms differ, the largest is given. An NQR line leaves out the hyperfine field of that order, which would split it."], "caution": "Some of these results are doubtful; see the notes after them.", "structure": {"cell": {"a": 4.554, "c": 3.171}, "sites": [["Zr", "1a", 0, 0, 0], ["Ta", "1c", 0.5, 0.5, 0], ["Ru", "2e", 0, 0.5, 0.5]], "relaxed_in": "r²SCAN", "starting_structure": "a calculated one from the Alexandria database"}, "values": {"sites": {"Zr": {"Vzz_1e21_V_per_m2": 2.04, "asymmetry": 0.0, "isotope": "91Zr", "quadrupole_coupling_size_MHz": 8.67, "highest_NQR_line_MHz": 2.6}, "Ta": {"Vzz_1e21_V_per_m2": -1.69, "asymmetry": 0.0, "isotope": "181Ta", "quadrupole_coupling_size_MHz": 129, "highest_NQR_line_MHz": 27.7}, "Ru": {"Vzz_1e21_V_per_m2": 3.08, "asymmetry": 0.4, "Vzz_axis": "at right angles to c", "isotope": "101Ru", "quadrupole_coupling_size_MHz": 34.3, "highest_NQR_line_MHz": 10.0}}}, "ground_state": {"method": "r²SCAN", "program": "dft", "energy_above_hull_meV_per_atom": 59, "magnetic_order": "ferromagnetic", "kind_of_order_is_decided_in_this_method": false}, "notes_on_the_results": {"notes": ["By Löwdin's projections, Ru's d orbitals hold 7.38 electrons, and dxy + dx²−y² − (dxz + dyz)/2 − dz² is −0.08, with z along the axis of Vzz. These counts move charge from anions to cations, so they compare only between sites with like neighbours, and to about 0.03 electron. A positive imbalance makes Vzz more positive, but uneven p orbitals, which aren't counted, often outweigh it.", "At Zr and Ta, a coarser mesh of k-points may change the gradient by up to a quarter, or by 0.04 × 10²¹ V/m² where it is small.", "The remaining notes are on the crystal's structure and ground state.", "The magnetic order is undecided, since the lowest states are too close to rank with confidence. DFT often gives a metal weak moments that the real one lacks, so this one's may not be real."]}, "run_times": {"this_property": ["r²SCAN single point with electric field gradients, 2 runs (4 atoms, spin-polarised): 56 s (5,746 k-points) and 2.0 min (15,876 k-points) on 16 vCPUs (Intel Xeon).", "r²SCAN single point (4 atoms, 3,146 k-points, spin-polarised): 51 s on 4 vCPUs (AMD EPYC).", "Together these used 50 vCPU-minutes."]}}